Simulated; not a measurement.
{"formula": "Pt3Si", "space_group": "Pnma", "property": "Seebeck coefficient against doping and temperature", "of": {"carriers": "holes"}, "method": {"name": "Boltzmann equation at a constant relaxation time, on r²SCAN's bands with spin–orbit coupling", "program": "The DFT code and BoltzTraP2 26.3.1", "known_error": "In our tests on six undoped semimetals at 300 K, it had the wrong sign in four, and missed the measured coefficients by 9 to 177 μV/K. In later tests with the DFT code on ScAs and WSi₂, whose bands overlap by over 1 eV, it had the right signs, and missed their small coefficients by up to 7 μV/K. Our only test on a doped crystal whose bands overlap by over 0.1 eV in r²SCAN was Cu₃SbSe₄, which is really a semiconductor, and there it missed measured coefficients by up to 340 μV/K."}, "notes": ["BoltzTraP2 interpolated the bands from 783 k-points that symmetry leaves distinct, and misses further points near the edges by about 6 meV.", "Each mass is that of one parabolic band with as many holes and the same conductivity or Seebeck coefficient. Those are of the holes alone, and count the undoped crystal's own among them.", "The values without an axis are for grains of all orientations side by side.", "While one sign of carrier conducts, the coefficient depends on how the relaxation time changes with energy, and not on its length. The second set of values has scattering in proportion to the density of states, which in doped crystals missed measurements by more, nearly always falling short, and sometimes had the wrong sign. Among undoped semimetals it had the measured sign in CoSi, NbP, NbAs, TaAs and ScAs, but on r²SCAN's bands not in Fe₂VAl.", "Doping only moves the Fermi level in the static crystal's bands, which is crude at 10²¹ per cm³. Phonon drag and polarons are left out, and whether the crystal can be so doped or so heated isn't calculated."], "caution": "Some of these results are doubtful; see the notes after them.", "values": {"net_doping_per_cm3": [1e+18, 1e+19, 1e+20, 1e+21], "seebeck_coefficient_microvolt_per_K": {"300 K": [4, 4, 5, 16], "600 K": [6, 6, 8, 21], "900 K": [4, 4, 6, 18]}, "seebeck_coefficient_with_scattering_by_density_of_states_microvolt_per_K": {"300 K": [6, 6, 7, 4], "600 K": [2, 2, 3, 4], "900 K": [-2, -2, -2, -1]}, "seebeck_coefficient_by_axis_microvolt_per_K": {"a": {"300 K": [3, 3, 5, 18], "600 K": [-4, -3, -1, 19], "900 K": [-13, -13, -11, 7]}, "b": {"300 K": [6, 6, 7, 18], "600 K": [13, 13, 14, 24], "900 K": [15, 15, 16, 24]}, "c": {"300 K": [2, 2, 3, 13], "600 K": [3, 4, 5, 19], "900 K": [4, 4, 5, 18]}}, "conductivity_over_relaxation_time_1e18_per_ohm_m_s": {"300 K": [100, 100, 110, 120], "600 K": [110, 110, 110, 120], "900 K": [120, 120, 120, 130]}, "conductivity_over_relaxation_time_by_axis_1e18_per_ohm_m_s": {"a": {"300 K": [74, 74, 74, 84], "600 K": [83, 83, 83, 88], "900 K": [94, 94, 94, 95]}, "b": {"300 K": [130, 130, 130, 150], "600 K": [140, 140, 140, 150], "900 K": [150, 150, 150, 160]}, "c": {"300 K": [110, 110, 110, 120], "600 K": [120, 120, 120, 120], "900 K": [130, 130, 130, 130]}}, "undoped_seebeck_coefficient_microvolt_per_K": {"300 K": 4, "600 K": 6, "900 K": 4}, "undoped_seebeck_coefficient_with_scattering_by_density_of_states_microvolt_per_K": {"300 K": 6, "600 K": 2, "900 K": -2}, "undoped_seebeck_coefficient_by_axis_microvolt_per_K": {"a": {"300 K": 3, "600 K": -4, "900 K": -13}, "b": {"300 K": 6, "600 K": 13, "900 K": 15}, "c": {"300 K": 2, "600 K": 3, "900 K": 4}}, "undoped_conductivity_over_relaxation_time_1e18_per_ohm_m_s": {"300 K": 100, "600 K": 110, "900 K": 120}, "undoped_conductivity_over_relaxation_time_by_axis_1e18_per_ohm_m_s": {"a": {"300 K": 74, "600 K": 83, "900 K": 94}, "b": {"300 K": 130, "600 K": 140, "900 K": 150}, "c": {"300 K": 110, "600 K": 120, "900 K": 130}}, "undoped_carriers_of_each_sign_per_cm3": {"300 K": 8.6e+20, "600 K": 9.9e+20, "900 K": 1.2e+21}, "fermi_level_below_the_valence_band_top_eV": {"300 K": [0.31, 0.32, 0.32, 0.38], "600 K": [0.31, 0.31, 0.32, 0.38], "900 K": [0.31, 0.31, 0.32, 0.37]}, "conductivity_mass_in_electron_masses": {"300 K": [0.36, 0.36, 0.37, 0.41], "600 K": [0.4, 0.4, 0.4, 0.46], "900 K": [0.46, 0.47, 0.47, 0.53]}, "seebeck_mass_in_electron_masses": {"300 K": [1.3, 1.3, 1.4, 1.5], "600 K": [1.3, 1.3, 1.3, 1.4], "900 K": [1.3, 1.3, 1.3, 1.4]}, "highest_power_factor_over_relaxation_time_1e10_W_per_m_K2_s": {"300 K": 3.1, "600 K": 5.5, "900 K": 4.2}, "doping_at_that_power_factor_per_cm3": {"300 K": 1e+21, "600 K": 1e+21, "900 K": 1e+21}, "seebeck_coefficient_at_that_power_factor_microvolt_per_K": {"300 K": 16, "600 K": 21, "900 K": 18}, "overlap_of_these_bands_eV": 0.63}, "structure": {"cell": {"a": 5.656, "b": 7.574, "c": 5.54}, "sites": [["Pt", "4c", 0.0043, 0.25, 0.0796], ["Pt", "8d", 0.1807, 0.0482, 0.6867], ["Si", "4c", 0.4127, 0.25, -0.0023]], "relaxed_in": "r²SCAN", "starting_structure": "a calculated one from the Materials Project"}, "ground_state": {"method": "r²SCAN", "program": "dft", "energy_above_hull_meV_per_atom": 72, "magnetic_order": "none"}, "notes_on_the_results": {"notes": ["The undoped crystal's own electrons and holes change the coefficient by 10 μV/K or more up to 10²¹ per cm³ at 300 K, up to 10²¹ at 600 K and up to 10²¹ at 900 K, and the second set's often at heavier doping and lower temperature too. Those values hang on the overlap, and on giving electrons and holes the same relaxation time.", "The bands have an overlap of 0.63 eV, against an overlap of 0.69 eV without spin–orbit coupling. A narrow gap or an overlap can change much with the method, and these results with it.", "Within 0.3 eV of their top, the valence bands have maxima at a point near k = (0.5, 0.4, 0) (2 valleys), at a point near k = (0.5, 0.4, 0) (2 valleys, 0.07 eV lower), at a point near k = (0, 0.42, 0.42) (4 valleys, 0.26 eV lower) and at a point near k = (0, 0.27, 0.24) (4 valleys, 0.28 eV lower). Here k is in the reciprocal axes of the conventional cell. Valleys with a barrier of under 15 meV between them count as one.", "If the real crystal has a gap, even HSE06 may leave it too narrow or closed, since the structure was relaxed without one, which can move the bonds that set it.", "The undoped values hang on the overlap, and the coefficient above all on the assumption that electrons and holes have the same relaxation time. At 900 K the two sets disagree even in its sign, so the bands alone don't settle it.", "The highest power factor is sought among the dopings of 10¹⁷ to 10²¹ per cm³ that give the coefficient the carriers' own sign, and leave the Fermi level within 0.5 eV of the overlap. At 300, 600 and 900 K it is still rising at one of those limits. At 300, 600 and 900 K its coefficient is under 100 μV/K in size, so the carriers' own conduction of heat would leave a poor thermoelectric."]}, "run_times": {"this_property": ["r²SCAN+SOC single point with band energies, 7 runs (16 atoms, 216 k-points): from 44 s (bands at 42 k-points) to 1.7 min (bands at 121 k-points) on 16 vCPUs (AMD EPYC), summing to 9.0 min.", "BoltzTraP2, band interpolation and Boltzmann transport (16 atoms, 19 bands, 783 irreducible k-points): 28 s on 4 vCPUs (AMD EPYC).", "BoltzTraP2, band interpolation and search for valleys (16 atoms, 19 bands, 783 irreducible k-points): 18 s on 4 vCPUs (Intel Xeon).", "Together these used 2.5 vCPU-hours."]}}